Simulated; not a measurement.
{"formula": "CaTi(PO4)2", "space_group": "C2/m", "property": "spin–orbit splittings at the band edges", "method": {"name": "r²SCAN with spin–orbit coupling", "program": "dft", "known_error": "In our tests on 11 semiconductors with no atom heavier than tellurium, r²SCAN's split-off energies were typically 5% under the measured ones (in Carrier and Wei, arXiv:cond-mat/0403409), while its gaps are usually too narrow, and its spin splittings have had only one test against measurement (Sakano et al., arXiv:1205.3005)."}, "notes": ["The bands, and so the gap, were made self-consistent with spin–orbit coupling, with no atom moved.", "The crystal has an inversion, which with time reversal keeps every level twofold, so no band's spins are split.", "Coordinates of k are in the reciprocal axes of the conventional cell.", "The remaining notes are on the crystal's structure and ground state.", "The gap in r²SCAN is typically 20 to 30% too narrow, by our tests."], "structure": {"cell": {"a": 7.987, "b": 5.233, "c": 6.999, "beta": 91.61}, "sites": [["Ca", "2a", 0, 0, 0], ["Ti", "2c", 0, 0, 0.5], ["P", "4i", 0.3604, 0, 0.7278], ["O", "4i", 0.2309, 0, 0.5612], ["O", "4i", 0.2866, 0, 0.9223], ["O", "8j", 0.0287, 0.2578, 0.2961]], "relaxed_in": "r²SCAN", "starting_structure": "a calculated one, made by putting other elements into a structure from the Materials Project or the Crystallography Open Database and relaxing it with the learned potential PET-OMat"}, "values": {"r²SCAN_gap_without_the_coupling_eV": 2.77, "r²SCAN_gap_with_the_coupling_eV": 2.77, "valence_top_at": "zone-boundary point k = (1, 0, 0)", "conduction_bottom_at": "zone-boundary point k = (1, 0, 0)", "valence_spin_splitting_meV": 0, "valence_spin_splitting_coefficient_α_eV_Å": 0, "conduction_spin_splitting_meV": 0, "conduction_spin_splitting_coefficient_α_eV_Å": 0}, "ground_state": {"method": "r²SCAN", "program": "dft", "energy_above_hull_meV_per_atom": 9, "magnetic_order": "none"}, "notes_on_the_results": {"notes": ["Without the coupling, neither edge is a threefold level that lies clear of the other bands, so no split-off energy is given."]}, "run_times": {"this_property": ["r²SCAN+SOC single point with band energies (12 atoms, 60 k-points, with a search for the band edges over many further k-points): 14 s on 16 vCPUs (AMD EPYC)."]}}